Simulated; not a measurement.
{"formula": "K2MnHf3S8", "space_group": "R3m", "property": "relaxed structure and formation energy", "method": {"name": "r²SCAN+rVV10", "program": "dft"}, "notes": ["A learned potential took the relaxation's first steps, and DFT finished it. No distortion of lower symmetry was looked for, except any that an order of spins or orbitals brings, so the crystal may be unstable against one.", "The values with spin–orbit coupling rest on a further run, with no atom moved and the spins started along c. All the others leave it out.", "The hull is built from a list of measured and predicted phases of these elements, in the same method. Most of those were relaxed by a learned potential and then loosely by DFT, which in a few left the potential's cell as it was.", "In our tests the cohesive energies of 22 transition metals missed by 0.4 eV per atom on average, and a compound carries its elements' errors in proportion.", "A label such as K1 counts that element's sites, in the structure's order.", "Our list of phases has no other structure of this formula, so none was compared.", "Its gap is called direct or indirect in the zone of the magnetic cell, which is twice as large as the crystal's primitive cell and folds its bands.", "Without a U, the gap in r²SCAN+rVV10 of a compound with moments on an open d shell can be several times too narrow.", "r²SCAN+rVV10 can choose the wrong magnetic order, or give one to a crystal that really has none."], "structure": {"cell": {"a": 7.359, "c": 23.472}, "sites": [["K", "3a", 0, 0, 0], ["K", "3a", 0, 0, 0.3487], ["Mn", "3a", 0, 0, 0.5043], ["Hf", "9b", 0.1642, 0.8358, 0.8322], ["S", "3a", 0, 0, 0.2242], ["S", "3a", 0, 0, 0.7695], ["S", "9b", 0.164, 0.836, 0.1059], ["S", "9b", 0.1706, 0.8294, 0.5606]], "relaxed_in": "r²SCAN+rVV10", "before_relaxation": {"source": "a calculated one from the Alexandria database", "space_group": "R3m", "cell": {"a": 7.396, "c": 23.84}, "sites": [["K", "3a", 0, 0, 0], ["K", "3a", 0, 0, 0.3494], ["Mn", "3a", 0, 0, 0.5046], ["Hf", "9b", 0.1643, 0.8357, 0.8325], ["S", "3a", 0, 0, 0.2243], ["S", "3a", 0, 0, 0.7708], ["S", "9b", 0.1639, 0.8361, 0.1069], ["S", "9b", 0.1703, 0.8297, 0.5598]]}}, "values": {"formation_energy_eV_per_atom": -1.684, "energy_above_hull_meV_per_atom": 18, "cohesive_energy_eV_per_atom": 5.25, "band_gap_eV": 0.96, "gap_is_direct": false, "least_direct_gap_eV": 1.0, "density_g_per_cm3": 4.19, "volume_Å3_per_atom": 26.21, "magnetic_order": "antiferromagnetic", "kind_of_order_is_decided_in_this_method": true, "net_moment_μB_per_formula_unit": 0.0, "formation_energy_with_spin_orbit_eV_per_atom": -1.682, "band_gap_with_spin_orbit_eV": 0.95, "dimensions_of_bonding": 3, "is_polar": true, "nearest_neighbours_Å": {"Hf–S": 2.54, "Mn–S": 2.54, "K–S": 2.92}, "neighbours": {"K1": "6 S (3 at 3.24 and 3 at 3.25 Å)", "K2": "4 S (1 at 2.92 and 3 at 3.03 Å) [KS₄, with angles of 76 and 135°]", "Mn": "6 S (3 at 2.54 and 3 at 2.64 Å) [MnS₆ octahedron, angles 87 to 95°]", "Hf": "6 S (4 at 2.54 and 2 at 2.56 Å) [HfS₆ octahedron, angles 86 to 92°]", "S1": "3 Hf at 2.56 Å and 1 K at 2.92 Å", "S2": "3 Hf at 2.56 Å", "S3": "2 Hf at 2.54 Å, 1 Mn at 2.64 Å and 2 K at 3.03 and 3.25 Å", "S4": "2 Hf at 2.54 Å, 1 Mn at 2.54 Å and 1 K at 3.24 Å"}, "shortest_distances_of_other_pairs_Å": {"Hf–Hf": 3.62, "K–Mn": 3.65, "Mn–Hf": 3.68}, "lowest_mixture_of_other_formulas": [{"formula": "K2Hf3S7", "space_group": "P-1", "share_of_atoms": 0.857, "formation_energy_eV_per_atom": -1.803, "structure_is_from": "our own calculations"}, {"formula": "MnS", "space_group": "F-43m", "share_of_atoms": 0.143, "formation_energy_eV_per_atom": -1.103, "structure_is_from": "the Materials Project"}], "energy_above_that_mixture_meV_per_atom": 18}, "notes_on_the_results": {"notes": ["Through its 6 S, Mn shares edges with 6 Hf. Through its 6 S, Hf shares edges with 2 Mn and 4 Hf. That count leaves out K.", "The formation energy is relative to bcc K, antiferromagnetic δ-Mn (lower in r²SCAN+rVV10 than its usual form), hcp Hf and orthorhombic S₈.", "The MnS in the mixture lies 13 meV per atom below its usual form, which is in space group Fm-3m (COD 9008675).", "The relaxed crystal is itself among the listed phases, one from Alexandria."], "on_the_method": {"known_error": "On compounds with a large volume per atom in our tests, it missed measured formation enthalpies by 0.06 eV per atom and volumes by 1.7% on average. Its competing phases and elements may have used any of our builds. Put on one zero, their energies agreed within 0.13 meV per atom in nine of ten, but about one magnetic run in fifty ended in another state."}}, "run_times": {"relaxation_and_ground_state": ["The learned potential PET-OMat, first guess at the structure, which DFT may not use (14 atoms): 9 s on 4 vCPUs (AMD EPYC).", "r²SCAN+rVV10 single point, 3 runs (14 atoms, spin-polarised): from 19 s (25 k-points) to 22 s (4×4×4 k-mesh, light settings) on 4 vCPUs (Intel Xeon), summing to 61 s.", "r²SCAN+rVV10 single point, 6 runs (spin-polarised): from 10 s (28 atoms, 25 k-points, light settings) to 51 s (28 atoms, 64 k-points) on 16 vCPUs, summing to 2.5 min.", "r²SCAN+rVV10 relaxation (14 atoms, 4×4×4 k-mesh, spin-polarised, 5 steps): 19 s on 16 vCPUs (Intel Xeon).", "r²SCAN+rVV10 single point with band energies, 3 runs (28 atoms, spin-polarised): from 51 s (24 k-points, bands at 9 k-points) to 3.1 min (64 k-points, bands at 74 k-points) on 16 vCPUs, summing to 4.9 min.", "r²SCAN+rVV10+SOC single point with band energies (28 atoms, 24 k-points, bands at 9 k-points): 75 s on 16 vCPUs (Intel Xeon).", "Together these used 2.5 vCPU-hours."]}}